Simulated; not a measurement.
{"formula": "Cs2B12H12", "space_group": "Fm-3", "property": "orbital make-up of the electronic states", "method": {"name": "r²SCAN, with Löwdin's projections of the states", "program": "our DFT code", "known_error": "In our tests on 61 crystals, our DFT code and VASP agreed within 0.05 eV on a centre and 1 point on a share nine times in ten, but another choice of orbitals often changes a share by 10 to 60% of itself, and typically moves a centre by 0.1 eV, or by 0.3 for an early metal's d and 0.7 for a metal's p."}, "notes": ["Our DFT code projects the states on free atoms' orbitals, made orthogonal by Löwdin's method, and our own script averages over energy, so counts and shares are approximate.", "A shell's centre is the mean energy of the middle 80% of its filled states, over all its element's atoms, and its marks are the means around their 10% and 90% points. Its count includes its share of the bonds, so a formally empty shell has one too.", "Energies are from the valence-band top, and states are counted down to −12 eV, or −17 for Cs 5p and B 2p. A shell may have gaps between its marks, so its centre is a mean and needn't be a level. Weight in a distant band can pull a mark far out, and the centre too.", "The shares of the highest filled and the lowest empty state are means over any states that are degenerate with them. Those within 0.3 eV can differ, since a flatter band nearby can outweigh that state.", "The empty d shell of Cs isn't projected on, so the other atoms' shares take in part of that weight.", "These states are calculated without spin–orbit coupling, which would split Cs 5p.", "The remaining notes are on the crystal's structure and ground state.", "The gap in r²SCAN is typically 20 to 30% too narrow, by our tests."], "caution": "Some of these results are doubtful; see the notes after them.", "values": {"filled_shells": {"Cs 5p": {"electrons_per_atom": 6.0, "centre_eV": -5.97, "lower_mark_eV": -6.2, "upper_mark_eV": -4.8}, "B 2p": {"electrons_per_atom": 2.4, "centre_eV": -2.08, "lower_mark_eV": -7.7, "upper_mark_eV": 0.0}, "H 1s": {"electrons_per_atom": 1.0, "centre_eV": -2.25, "lower_mark_eV": -5.6, "upper_mark_eV": -0.2}}, "shares_within_0.3_eV_of_the_valence_band_top_percent": {"B 2p": 82, "H 1s": 16, "the rest": 2}, "shares_within_0.3_eV_of_the_conduction_band_bottom_percent": {"H 1s": 12, "B 2p": 8, "the rest": 80}, "shares_of_the_highest_filled_state_percent": {"B 2p": 96, "H 1s": 2, "the rest": 2}, "shares_of_the_lowest_empty_state_percent": {"H 1s": 12, "B 2p": 7, "the rest": 81}}, "structure": {"cell": {"a": 11.272}, "sites": [["Cs", "8c", 0.25, 0.25, 0.25], ["B", "48h", 0, 0.0787, 0.1275], ["H", "48h", 0, 0.1338, 0.2184]], "relaxed_in": "r²SCAN", "starting_structure": "a measured one from the Crystallography Open Database"}, "ground_state": {"method": "r²SCAN", "program": "our DFT code", "energy_above_hull_meV_per_atom": 0, "magnetic_order": "none"}, "notes_on_the_results": {"notes": ["The highest energy at which Cs 5p holds most of the states is −5.86 eV, and the next band begins 0.90 eV above that.", "The rest of the states lies in shells that aren't named, such as most elements' outer s, or in no orbital, as between the atoms. At the conduction-band bottom it is so large that the named shells are a poor description. Most metals' empty p shells aren't projected on, so their neighbours' counts and shares take in part of that weight."]}, "run_times": {"this_property": ["Our DFT code, r²SCAN single point with density of states (26 atoms, 4×4×4 k-mesh, 9×9×9 k-mesh for the density of states): 10 s on 16 vCPUs (AMD EPYC)."]}}